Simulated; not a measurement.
{"formula": "SrAuAl2", "space_group": "Cmcm", "property": "relaxed structure and formation energy", "method": {"name": "r²SCAN", "program": "our DFT code", "known_error": "On alloys and other crystals with few anions or none in our tests, it missed measured formation enthalpies by 0.05 eV per atom and volumes by 1.5% on average. Its competing phases and elements may have used any of our builds. Put on one zero, their energies agreed within 0.13 meV per atom in nine of ten, but about one magnetic run in fifty ended in another state."}, "notes": ["A learned potential took the relaxation's first steps, and DFT finished it. No distortion of lower symmetry was looked for, except any that an order of spins or orbitals brings, so the crystal may be unstable against one.", "The values with spin–orbit coupling rest on a further run, with no atom moved. All the others leave it out. In our tests on six compounds, our DFT code and VASP differed by 0.01 eV per atom on average in the coupling's effect on the formation energy.", "The hull is built from a list of measured and predicted phases of these elements, in the same method. Most of those were relaxed by a learned potential and then loosely by DFT, which in a few left the potential's cell as it was.", "In our tests the cohesive energies of 22 transition metals missed by 0.4 eV per atom on average, and a compound carries its elements' errors in proportion.", "The states at the Fermi level are averaged over about 0.1 eV.", "A label such as Sr1 counts that element's sites, in the structure's order.", "The formation energy is relative to fcc Sr (ferromagnetic in r²SCAN, unlike the real metal; the moments lower that metal by about 8 meV per Sr atom), fcc Au and fcc Al."], "values": {"formation_energy_eV_per_atom": -0.526, "energy_above_hull_meV_per_atom": 66, "cohesive_energy_eV_per_atom": 3.63, "band_gap_eV": 0.0, "states_at_fermi_level_per_eV_per_atom": 0.54, "unenhanced_sommerfeld_coefficient_mJ_per_K2_per_mol_of_atoms": 1.27, "density_g_per_cm3": 6.22, "volume_Å3_per_atom": 22.6, "magnetic_order": "none", "formation_energy_with_spin_orbit_eV_per_atom": -0.548, "band_gap_with_spin_orbit_eV": 0.0, "states_at_fermi_level_with_spin_orbit_per_eV_per_atom": 0.51, "dimensions_of_bonding": 3, "is_polar": false, "nearest_neighbours_Å": {"Au–Al": 2.61, "Sr–Al": 3.21, "Sr–Au": 3.3}, "neighbours": {"Sr1": "4 Au at 3.38 Å and 10 Al (2 at 3.38, 4 at 3.44 and 4 at 3.70 Å)", "Sr2": "9 Al at 3.21 to 3.38 Å and 4 Au at 3.30 Å", "Au": "5 Al at 2.61 to 2.81 Å and 4 Sr (2 at 3.30 and 2 at 3.38 Å)", "Al1": "2 Au at 2.61 Å, 5 Al (1 at 2.76 and 4 at 3.06 Å) and 5 Sr (1 at 3.38 and 4 at 3.70 Å)", "Al2": "2 Au at 2.68 Å, 1 Al at 2.76 Å and 6 Sr (2 at 3.21 and 4 at 3.44 Å)", "Al3": "3 Au (2 at 2.63 and 1 at 2.81 Å), 3 Al (1 at 2.76 and 2 at 3.06 Å) and 4 Sr (2 at 3.24, 1 at 3.37 and 1 at 3.38 Å)"}, "lowest_mixture_of_other_formulas": [{"formula": "SrAuAl3", "space_group": "I4mm", "share_of_atoms": 0.625, "formation_energy_eV_per_atom": -0.539, "structure_is_by_analogy": true}, {"formula": "SrAuAl", "space_group": "P2_13", "share_of_atoms": 0.375, "formation_energy_eV_per_atom": -0.682, "structure_is_from": "Alexandria"}], "energy_above_that_mixture_meV_per_atom": 66}, "structure": {"cell": {"a": 4.535, "b": 16.813, "c": 9.486}, "sites": [["Sr", "4a", 0, 0, 0], ["Sr", "4c", 0, 0.1971, 0.25], ["Au", "8f", 0, 0.3514, 0.513], ["Al", "4c", 0, 0.398, 0.25], ["Al", "4c", 0, 0.5619, 0.25], ["Al", "8f", 0, 0.1923, 0.6047]], "relaxed_in": "r²SCAN", "before_relaxation": {"source": "a calculated one from the Alexandria database", "space_group": "Cmcm", "cell": {"a": 4.558, "b": 16.94, "c": 9.51}, "sites": [["Sr", "4a", 0, 0, 0], ["Sr", "4c", 0, 0.197, 0.25], ["Au", "8f", 0, 0.3516, 0.5134], ["Al", "4c", 0, 0.3996, 0.25], ["Al", "4c", 0, 0.5606, 0.25], ["Al", "8f", 0, 0.1917, 0.6062]]}}, "notes_on_the_results": {"notes": ["Another structure of this formula, one from Alexandria in space group Cmcm too but with its atoms arranged differently, lies 51 meV per atom below the crystal. That structure has a formation energy of −0.577 eV per atom and 22.9 Å³ per atom, and is listed with 8 atoms in its primitive cell. On its own mesh of k-points, that structure's gap is zero in r²SCAN.", "No moments survive from a start with parallel spins."]}, "run_times": {"relaxation_and_ground_state": ["The learned potential PET-MAD, first guess at the structure, which DFT may not use (16 atoms): 10 s on 4 vCPUs (AMD EPYC).", "Our DFT code, r²SCAN single point, 2 runs (16 atoms): 14 s (120 k-points, light settings) and 39 s (45 k-points, spin-polarised) on 4 vCPUs.", "Our DFT code, r²SCAN single point, 2 runs (16 atoms): 7 s (120 k-points, spin-polarised, light settings) and 12 s (270 k-points) on 16 vCPUs (AMD EPYC).", "Our DFT code, r²SCAN relaxation (16 atoms, 120 k-points, 4 steps): 11 s on 16 vCPUs (AMD EPYC).", "Our DFT code, r²SCAN single point with band energies (16 atoms, 144 k-points, bands at 142 k-points): 22 s on 16 vCPUs (AMD EPYC).", "Our DFT code, r²SCAN single point with density of states (16 atoms, 60 k-points, 480-point k-mesh for the density of states): 16 s on 16 vCPUs (AMD EPYC).", "Our DFT code, r²SCAN+SOC single point with density of states (16 atoms, 60 k-points, 480-point k-mesh for the density of states): 37 s on 16 vCPUs (AMD EPYC).", "Together these used 32 vCPU-minutes."]}}